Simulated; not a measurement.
{"formula": "ZrS2", "space_group": "P-3m1", "property": "relaxed structure and formation energy", "method": {"name": "r²SCAN+rVV10", "program": "dft", "known_error": "On layered crystals in our tests, it missed measured formation enthalpies by 0.08 eV per atom and volumes by 1.9% on average. Its competing phases and elements may have used one too. Put on one zero, their energies agreed within 0.13 meV per atom in nine of ten, but about one magnetic run in fifty ended in another state."}, "notes": ["A learned potential took the relaxation's first steps, and DFT finished it. No distortion of lower symmetry was looked for, except any that an order of spins or orbitals brings, so the crystal may be unstable against one.", "The hull is built from a list of measured and predicted phases of these elements, in the same method. Most of those were relaxed by a learned potential and then loosely by DFT, which in a few left the potential's cell as it was.", "In our tests the cohesive energies of 22 transition metals missed by 0.4 eV per atom on average, and a compound carries its elements' errors in proportion.", "The formation energy is relative to ω-Zr (lower in r²SCAN+rVV10 than its usual form) and orthorhombic S₈.", "The relaxed crystal is itself among the listed phases, one from the Materials Project.", "The gap in r²SCAN+rVV10 is typically 20 to 30% too narrow, by our tests."], "structure": {"cell": {"a": 3.674, "c": 5.862}, "sites": [["Zr", "1a", 0, 0, 0], ["S", "2d", "1/3", "2/3", 0.2461]], "relaxed_in": "r²SCAN+rVV10", "before_relaxation": {"source": "a calculated one from the Materials Project", "space_group": "P-3m1", "cell": {"a": 3.691, "c": 6.041}, "sites": [["Zr", "1a", 0, 0, 0], ["S", "2d", "1/3", "2/3", 0.2379]]}}, "values": {"formation_energy_eV_per_atom": -1.796, "energy_above_hull_meV_per_atom": 0, "cohesive_energy_eV_per_atom": 5.84, "band_gap_eV": 1.16, "gap_is_direct": false, "least_direct_gap_eV": 1.8, "density_g_per_cm3": 3.76, "volume_Å3_per_atom": 22.85, "magnetic_order": "none", "dimensions_of_bonding": 2, "is_polar": false, "nearest_neighbours_Å": {"Zr–S": 2.57}, "neighbours": {"Zr": "6 S at 2.57 Å [ZrS₆ octahedron]", "S": "3 Zr at 2.57 Å"}, "shortest_distances_of_other_pairs_Å": {"Zr–Zr": 3.67}, "lowest_mixture_of_other_formulas": [{"formula": "Zr13S24", "space_group": "P-1", "share_of_atoms": 0.822, "formation_energy_eV_per_atom": -1.806, "structure_is_by_analogy": true}, {"formula": "ZrS3", "space_group": "P2_1/m", "share_of_atoms": 0.178, "formation_energy_eV_per_atom": -1.439, "structure_is_from": "the Materials Project"}], "energy_above_that_mixture_meV_per_atom": -55}, "measured": ["Measured: band gap 1.68 eV (1T octahedral layered).", "Measured: band gap 1.7 eV.", "Measured: cohesive energy 5.98 eV per atom (heats of formation).", "Measured: density 3.82 g/cm³ (hexagonal, 298 K).", "Measured: density 3.82 g/cm³ (pycnometry).", "Measured: formation enthalpy -573 kJ/mol (powder, assessed value from the OECD NEA thermochemical review).", "Measured: formation enthalpy -577.4 kJ/mol (hexagonal, 298 K).", "Measured: formation enthalpy -135.3 kcal/mol, or -1.956 eV/atom (298 K)."], "notes_on_the_results": {"notes": ["Through its 6 S, Zr shares edges with 6 Zr.", "The strongest bonds, judged by their lengths, form layers, and the shortest contact between those is S–S at 3.66 Å.", "No moments survive from a start with parallel spins.", "The band gap is indirect, from a point near k = (0.06, 0.03, 0) to L. The least direct gap lies at Γ. Here k is in the reciprocal axes of the conventional cell."]}, "run_times": {"relaxation_and_ground_state": ["r²SCAN+rVV10 single point (3 atoms, 144 k-points, spin-polarised): 5 s on 4 vCPUs (AMD EPYC).", "r²SCAN+rVV10 relaxation, 2 runs (3 atoms): 8 s (144 k-points, 7 steps) and 9 s (700 k-points, 4 steps) on 4 vCPUs (AMD EPYC).", "r²SCAN+rVV10 single point with band energies, 2 runs (3 atoms, 144 k-points): 6 s (bands at 127 k-points) and 6 s (bands at 41 k-points) on 4 vCPUs (AMD EPYC).", "Together these used 2.3 vCPU-minutes."]}}